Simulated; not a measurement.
{"formula": "Ba2MgAg3Ga4", "space_group": "P-4m2", "property": "electric field gradients and quadrupole couplings", "method": {"name": "r²SCAN", "program": "dft", "known_error": "In our tests on 74 crystals, 83 quadrupole couplings of various elements lay typically 10% from the measured ones, and within 25% four times in five, though small ones can be far off."}, "notes": ["The gradients are for atoms at rest. Vzz is the tensor's principal value of largest size. A coupling is the size of eQVzz/h, for the isotope's tabulated quadrupole moment Q (Stone, IAEA, INDC(NDS)-0833, 2021). A site's number counts its element's sites in the structure's order."], "caution": "Some of these results are doubtful; see the notes after them.", "structure": {"cell": {"a": 4.66, "c": 11.047}, "sites": [["Ba", "2g", 0, 0.5, 0.2566], ["Mg", "1a", 0, 0, 0], ["Ag", "1b", 0.5, 0.5, 0], ["Ag", "2g", 0, 0.5, 0.6235], ["Ga", "1c", 0.5, 0.5, 0.5], ["Ga", "1d", 0, 0, 0.5], ["Ga", "2g", 0, 0.5, 0.8676]], "relaxed_in": "r²SCAN", "starting_structure": "a calculated one from the Alexandria database"}, "values": {"sites": {"Ba": {"Vzz_1e21_V_per_m2": 4.01, "asymmetry": 0.21, "isotope": "137Ba", "quadrupole_coupling_size_MHz": 22.9, "highest_NQR_line_MHz": 11.5}, "Mg": {"Vzz_1e21_V_per_m2": -0.03}, "Ag1": {"Vzz_1e21_V_per_m2": 4.56, "asymmetry": 0.0}, "Ag2": {"Vzz_1e21_V_per_m2": -0.71, "asymmetry": 0.96}, "Ga1": {"Vzz_1e21_V_per_m2": -3.3, "asymmetry": 0.0, "Vzz_axis": "along c", "isotope": "69Ga", "quadrupole_coupling_size_MHz": 13.7, "highest_NQR_line_MHz": 6.83}, "Ga2": {"Vzz_1e21_V_per_m2": -2.96, "asymmetry": 0.0, "Vzz_axis": "along c", "isotope": "69Ga", "quadrupole_coupling_size_MHz": 12.2, "highest_NQR_line_MHz": 6.11}, "Ga3": {"Vzz_1e21_V_per_m2": -3.5, "asymmetry": 0.38, "Vzz_axis": "at right angles to c", "isotope": "69Ga", "quadrupole_coupling_size_MHz": 14.5, "highest_NQR_line_MHz": 7.41}}}, "ground_state": {"method": "r²SCAN", "program": "dft", "energy_above_hull_meV_per_atom": 101, "magnetic_order": "none"}, "notes_on_the_results": {"notes": ["By Löwdin's projections, Ga1's p orbital along the axis of Vzz holds 0.80 electrons, and the two across it 0.70 each on average; Ga2's p orbital along the axis of Vzz holds 0.79 electrons, and the two across it 0.70 each on average; Ga3's p orbital along the axis of Vzz holds 0.98 electrons, and the two across it 0.85 each on average. These counts move charge from anions to cations, so they compare only between sites with like neighbours, and to about 0.03 electron. In our tests an imbalance of under 0.2 electron followed the gradient poorly.", "At Ba, Mg, Ag1 and Ag2, a coarser mesh of k-points may change the gradient by up to a quarter, or by 0.04 × 10²¹ V/m² where it is small.", "At Mg the asymmetry comes out as 0.00, and 25Mg's coupling and highest NQR line as 0.141 and 0.042 MHz. Only Vzz is given as a value, and it shows only that the gradient is near zero, since in a metal so small a one may be mostly the k-mesh's noise.", "Where the asymmetry is near 1, Vzz's sign and axis say little."]}, "run_times": {"this_property": ["r²SCAN single point with electric field gradients (10 atoms, 1,620 k-points): 30 s on 16 vCPUs (AMD EPYC).", "r²SCAN single point with electric field gradients (10 atoms, 768 k-points): 54 s on 4 vCPUs (AMD EPYC).", "r²SCAN single point (10 atoms, 384 k-points): 52 s on 4 vCPUs (AMD EPYC).", "Together these used 15 vCPU-minutes."]}}